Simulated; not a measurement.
{"formula": "Sr2CaNi7B2", "space_group": "R-3m", "property": "optical response and colour of a metal", "method": {"name": "r²SCAN", "program": "dft", "known_error": "In our tests on 21 metals, its reflectance near 633 nm missed the measured one by 4 percentage points in the median, but by 19 to 28 in copper, TiN and AuAl₂, and in an earlier test by 38 in VN."}, "notes": ["The spectrum is that of independent particles, without local fields or spin–orbit coupling. The free electrons' damping isn't calculated, but taken as 0.1 eV. The transitions between bands are smeared by 0.1 eV, and their lifetimes, which would smooth peaks and dips, are left out.", "A reflectance is a flat surface's at normal incidence, and the colour is that of its mirror reflection in daylight. They and ε are means over polarisations. The film is free-standing and has that mean ε, and the sunlight is AM1.5G. The sphere is far smaller than the wavelength, and a value for a range is a mean over photon energy.", "The lowest plasmon is taken as the first energy at which ε₁ rises through zero with an ε₂ under 2, or under 5 if that zero is sharp. The strongest peak of energy loss can lie far higher. Over 8 eV ε₁ often grazes zero, so the plasmon can be many eV wide, and another zero could have counted. Its energy hasn't been tested against measurement."], "structure": {"cell": {"a": 5.181, "c": 21.667}, "sites": [["Sr", "6c", 0, 0, 0.1437], ["Ca", "3a", 0, 0, 0], ["Ni", "3b", 0, 0, 0.5], ["Ni", "18h", 0.1611, 0.8389, 0.3951], ["B", "6c", 0, 0, 0.3297]], "relaxed_in": "r²SCAN", "starting_structure": "a calculated one, made by putting other elements into a structure from the Materials Project or the Crystallography Open Database and relaxing it with the learned potential PET-OMat"}, "values": {"unscreened_plasma_energy_of_free_electrons_eV": 2.11, "least_unscreened_plasma_energy_over_polarisations_eV": 1.68, "polarisation_of_plasmon_and_onset": "along c", "lowest_plasmon_eV": 9.69, "interband_onset_eV": null, "reflectance_percent": {"450 nm": 46, "550 nm": 52, "633 nm": 55, "650 nm": 56}, "permittivity_at_633_nm": {"ε1": -3.8, "ε2": 15}, "interband_ε2": {"0.5 eV": 69, "0.75 eV": 68, "1 eV": 34, "1.25 eV": 27, "1.5 eV": 26, "2 eV": 15, "3 eV": 10, "5 eV": 6.4}, "plasmonic_quality_−ε1/ε2_at_633_nm": 0.25, "colour_CIELAB": {"L*": 77, "a*": 0, "b*": 6, "C*": 6}, "sunlight_absorbed_by_an_opaque_piece_percent": 42, "daylight_through_a_10_nm_film_percent": 31, "width_of_hyperbolic_range_eV": 0.0, "absorption_of_a_small_sphere_in_water_um2_per_um3": {"400 to 700 nm": 22, "700 to 1350 nm": 5.4}, "mean_interband_ε2_from_800_to_2500_nm": 43}, "ground_state": {"method": "r²SCAN", "program": "dft", "energy_above_hull_meV_per_atom": 22, "magnetic_order": "none"}, "notes_on_the_results": {"notes": ["The free electrons' plasma energy is 2.11 eV (1.7 across c and 2.8 along c). The plasmon is given for light polarised along c, where the crystal conducts best. That polarisation's ε₁ first rises through zero at 5.44 eV, but with an ε₂ of 5.3 that is too damped to count as a plasmon. The lowest zero that is sharp, or has little loss, is the plasmon at 9.69 eV.", "For light polarised along c, the ε₂ of the transitions between bands is already over 1 at 0.3 eV, the lowest energy that is looked at, so no onset is given. A clear window, in which it stays under 1 just above the plasmon, is looked for only where the plasmon lies under 5 eV.", "At 633 nm, depending on the polarisation, it reflects 56% across c and 52% along c, a contrast of 3 points by the unrounded values.", "The absorption of a small sphere of it in water has no strong, clear peak between 0.5 and 5 eV, but rises to 73 μm² per μm³ by 5 eV. The sphere's plasmon needs ε₁ near −3.5 and a small ε₂.", "From 3.28 eV to 4.55 eV, ε₁ is negative for one polarisation and positive for another, and that is the widest of several such stretches. But to count as hyperbolic it has to be larger in size than ε₂ in both, and no such range is 0.05 eV wide. Within that stretch it comes nearest at 4.24 eV, where ε is 0.86 + 7.7i across c and −2.4 + 6.1i along c."]}, "run_times": {"this_property": ["r²SCAN single point with independent-particle optics (12 atoms, 392 k-points, 185 bands, k·p interpolation between the k-points): 2.4 min on 4 vCPUs (AMD EPYC)."]}}